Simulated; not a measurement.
{"formula": "Y3AuIn2", "space_group": "P4/mmm", "property": "optical response and colour of a metal", "method": {"name": "r²SCAN", "program": "our DFT code", "known_error": "In our tests on 21 metals, its reflectance near 633 nm missed the measured one by 4 percentage points in the median, but by 19 to 28 in copper, TiN and AuAl₂, and in an earlier test by 38 in VN."}, "notes": ["The spectrum is that of independent particles, without local fields or spin–orbit coupling. The free electrons' damping isn't calculated, but taken as 0.1 eV. The transitions between bands are smeared by 0.1 eV, and their lifetimes, which would smooth peaks and dips, are left out.", "A reflectance is a flat surface's at normal incidence, and the colour is that of its mirror reflection in daylight. They and ε are means over polarisations. The film is free-standing and has that mean ε, and the sunlight is AM1.5G. The sphere is far smaller than the wavelength, and a value for a range is a mean over photon energy.", "The lowest plasmon is taken as the first energy at which ε₁ rises through zero with an ε₂ under 2, or under 5 if that zero is sharp. The strongest peak of energy loss can lie far higher. Over 8 eV ε₁ often grazes zero, so the plasmon can be many eV wide, and another zero could have counted. Its energy hasn't been tested against measurement."], "values": {"unscreened_plasma_energy_of_free_electrons_eV": 3.89, "least_unscreened_plasma_energy_over_polarisations_eV": 3.84, "polarisation_of_plasmon_and_onset": "none, as they are those of the mean ε", "lowest_plasmon_eV": 12.11, "interband_onset_eV": null, "reflectance_percent": {"450 nm": 56, "550 nm": 54, "633 nm": 55, "650 nm": 56}, "permittivity_at_633_nm": {"ε1": -1.8, "ε2": 20}, "interband_ε2": {"0.5 eV": 33, "0.75 eV": 28, "1 eV": 27, "1.25 eV": 23, "1.5 eV": 27, "2 eV": 19, "3 eV": 11, "5 eV": 6.7}, "plasmonic_quality_−ε1/ε2_at_633_nm": 0.09, "colour_CIELAB": {"L*": 79, "a*": 0, "b*": -1, "C*": 1}, "sunlight_absorbed_by_an_opaque_piece_percent": 43, "daylight_through_a_10_nm_film_percent": 23, "width_of_hyperbolic_range_eV": 0.0, "absorption_of_a_small_sphere_in_water_um2_per_um3": {"400 to 700 nm": 17, "700 to 1350 nm": 5.2}, "mean_interband_ε2_from_800_to_2500_nm": 27}, "structure": {"cell": {"a": 3.585, "c": 11.864}, "sites": [["Y", "1a", 0, 0, 0], ["Y", "2g", 0, 0, 0.3504], ["Au", "1d", 0.5, 0.5, 0.5], ["In", "2h", 0.5, 0.5, 0.1748]], "relaxed_in": "r²SCAN", "starting_structure": "a calculated one from the Alexandria database"}, "ground_state": {"method": "r²SCAN", "program": "our DFT code", "energy_above_hull_meV_per_atom": 29, "magnetic_order": "none"}, "repeats": [{"of": "a metal's optical spectrum", "report": ["Where the record gives no value, any figure that this repeat has for it isn't a value either.", "Optical spectrum by independent particles, in VASP with r²SCAN, on the structure that r²SCAN relaxed in our DFT code, without local fields or spin–orbit coupling. It takes from our DFT code what the highest bands add to ε₁. The free electrons' damping isn't calculated, but taken as 0.1 eV. VASP smears the transitions by 0.22 eV, against 0.1 in our DFT code, so more of the lowest ones' absorption can show at 0.5 eV.", "The free electrons' plasma energy is 3.86 eV (3.9 across c and 3.8 along c). The mean ε₁ first rises through zero at 0.99 eV, but with an ε₂ of 28 that is too damped to count as a plasmon. The lowest zero that is sharp, or has little loss, is the plasmon at 12.08 eV.", "The transitions between bands give a mean ε₂ of 36 at 0.5 eV, 26 at 1 eV, 20 at 2 eV, 11 at 3 eV and 6.3 at 5 eV. Up to 8 eV, it has a peak of 6.8 at 5.4 eV. It is already over 1 at 0.3 eV, the lowest energy that is looked at, so no onset is given. A clear window, in which it stays under 1 just above the plasmon, is looked for only where the plasmon lies under 5 eV.", "At 633 nm (1.96 eV) the mean ε is −1.8 + 20i, so that −ε₁/ε₂ is 0.09, and a flat surface reflects 56%, as a mean over polarisations. By axis it reflects 57% across c and 53% along c, a contrast of 4 points.", "It reflects 56% at 450 nm, 55% at 550 nm and 56% at 650 nm. In daylight that is a lightness L* of 79, with a* = 0 (red is positive and green negative) and b* = −1 (yellow is positive and blue negative), for a chroma of 1.", "An opaque piece absorbs 43% of sunlight (AM1.5G), and a free film 10 nm thick, with its ε averaged over directions, would pass 23% of daylight.", "A sphere of it in water, far smaller than the wavelength, has a cross-section for absorption, in μm² for each μm³, of 17 from 400 to 700 nm and 5.3 from 700 to 1350 nm, as means over photon energy. It has no strong, clear peak between 0.5 and 5 eV, but rises to 64 by 5 eV. The sphere's plasmon needs ε₁ near −3.5 and a small ε₂.", "From 800 to 2500 nm the transitions between bands give a mean ε₂ of 28. Within that range their ε₂ is 36 at 0.5 eV, 31 at 0.75 eV, 26 at 1 eV, 25 at 1.25 eV and 25 at 1.5 eV.", "From 4.56 eV to 5.44 eV, ε₁ is negative for one polarisation and positive for another, and that is the widest of several such stretches. But to count as hyperbolic it has to be larger in size than ε₂ in both, and no such range is 0.05 eV wide. Within that stretch it comes nearest at 4.74 eV, where ε is −1.1 + 5.9i across c and 0.94 + 5.2i along c.", "These values are from the mean of the spectra on several k-meshes, whose plasma energies are 3.8, 3.9 and 3.9 eV."]}], "notes_on_the_results": {"notes": ["The free electrons' plasma energy is 3.89 eV (3.8 across c and 4.0 along c). The mean ε₁ first rises through zero at 0.88 eV, but with an ε₂ of 30 that is too damped to count as a plasmon. The lowest zero that is sharp, or has little loss, is the plasmon at 12.11 eV.", "Up to 8 eV, the mean ε₂ of the transitions between bands has a local peak of 7.1 at 5.4 eV. It is already over 1 at 0.3 eV, the lowest energy that is looked at, so no onset is given. A clear window, in which it stays under 1 just above the plasmon, is looked for only where the plasmon lies under 5 eV.", "At 633 nm, depending on the polarisation, it reflects 57% across c and 52% along c, a contrast of 5 points.", "Between 0.5 and 5 eV, a small sphere of it in water absorbs with its most prominent peak at 4.68 eV, where its cross-section for each volume is 72 μm² per μm³ and ε is −1.5 + 5.7i for the polarisation that absorbs most. The sphere's plasmon needs ε₁ near −3.5 and a small ε₂.", "From 4.52 eV to 5.38 eV, ε₁ is negative for one polarisation and positive for another, and that is the widest of several such stretches. But to count as hyperbolic it has to be larger in size than ε₂ in both, and no such range is 0.05 eV wide. Within that stretch it comes nearest at 4.75 eV, where ε is −1.0 + 5.5i across c and 0.89 + 5.0i along c."]}, "run_times": {"this_property": ["Our DFT code, r²SCAN single point with independent-particle optics (6 atoms, 392 k-points, 99 bands, k·p interpolation between the k-points): 75 s on 4 vCPUs (AMD EPYC)."]}}